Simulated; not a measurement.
{"formula": "Sc3VC4", "space_group": "Immm", "property": "Bader charges", "method": {"name": "r²SCAN, with Bader's analysis of the density", "program": "our DFT code", "known_error": "In our tests on over 100 crystals, our DFT code's and VASP's mean charges of an element differed by 0.01 e in the median, and by about 0.3 e at most, in perchlorates, where our DFT code's match a calculation with all the electrons."}, "notes": ["A Bader charge is not an oxidation state: in a salt it's usually smaller, and in an alloy it also counts how the atoms share the space.", "Our own script averages the atoms' charges, and gives any maximum of the density on a bond between two like atoms of a non-metal or metalloid to those atoms.", "Electrons between the atoms, as in an electride, count as an atom's unless the density has a maximum there."], "caution": "The crystal's structure or ground state is in some doubt; see the notes after the results.", "structure": {"cell": {"a": 3.433, "b": 4.489, "c": 12.101}, "sites": [["Sc", "2a", 0, 0, 0], ["Sc", "4j", 0.5, 0, 0.3101], ["V", "2c", 0.5, 0.5, 0], ["C", "8l", 0, 0.3377, 0.3748]], "relaxed_in": "r²SCAN", "starting_structure": "a calculated one, made by putting other elements into a structure from the Materials Project or the Crystallography Open Database and relaxing it with the learned potential PET-OMat"}, "values": {"mean_charges_e": {"Sc": 1.63, "V": 0.78, "C": -1.42}, "mean_basin_volumes_Å3": {"Sc": 9.8, "V": 12.1, "C": 12.9}}, "ground_state": {"method": "r²SCAN", "program": "our DFT code", "energy_above_hull_meV_per_atom": 54, "magnetic_order": "antiferromagnetic"}, "notes_on_the_results": {"notes": ["The remaining notes are on the crystal's structure and ground state.", "Only some starts reach its moments, and DFT often gives such a metal moments that the real one lacks, so this one's may not be real."]}, "run_times": {"this_property": ["Our DFT code, r²SCAN single point with Bader charges (16 atoms, 525 k-points, spin-polarised): 40 s on 16 vCPUs (AMD EPYC)."]}}